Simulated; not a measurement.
{"formula": "GdCuOSe", "space_group": "P4/nmm", "property": "effective masses", "method": {"name": "r²SCAN without spin–orbit coupling or phonons, as the bare bands' conductivity masses, averaged over each edge's carriers at 300 K", "program": "The DFT code and BoltzTraP2 26.3.1", "known_error": "We have no test on magnets, whose masses depend strongly on the functional."}, "notes": ["A carrier's mass is the harmonic mean over directions.", "The distance to the next band is the least at one k-point, among the states within 0.1 eV of the edge.", "Spin–orbit coupling on its heavy atoms can change the masses markedly.", "The moments are held in their order, which a real crystal may have lost at 300 K. Another order, even of nearly the same energy, can halve or double a heavy mass.", "The remaining notes are on the crystal's structure and ground state.", "The gap in r²SCAN is typically 20 to 30% too narrow, by our tests.", "r²SCAN can choose the wrong magnetic order, or give one to a crystal that really has none."], "structure": {"origin_choice": 2, "cell": {"a": 3.909, "c": 8.742}, "sites": [["Gd", "2c", 0.25, 0.25, 0.3677], ["Cu", "2a", 0.75, 0.25, 0], ["O", "2b", 0.75, 0.25, 0.5], ["Se", "2c", 0.25, 0.25, 0.8215]], "relaxed_in": "r²SCAN", "starting_structure": "a calculated one from the Materials Project"}, "values": {"electron_mass_mₑ": 0.31, "electron_masses_by_direction_mₑ": {"in the ab plane": 0.27, "along c": 0.44}, "electron_density_of_states_mass_mₑ": 0.3, "effective_density_of_conduction_states_at_300_K_per_cm3": 4.1e+18, "conduction_bottom_at": "Γ", "distance_to_the_next_conduction_band_of_its_spin_eV": 0.2, "hole_mass_mₑ": 0.86, "hole_masses_by_direction_mₑ": {"in the ab plane": 0.63, "along c": 3.1}, "hole_density_of_states_mass_mₑ": 2.3, "effective_density_of_valence_states_at_300_K_per_cm3": 8.8e+19, "valence_top_at": "Γ", "distance_to_the_next_valence_band_of_its_spin_eV": 0.0}, "ground_state": {"method": "r²SCAN", "program": "dft", "energy_above_hull_meV_per_atom": 0, "magnetic_order": "antiferromagnetic"}, "notes_on_the_results": {"notes": ["Two bands of one spin meet at the valence top."]}, "run_times": {"this_property": ["r²SCAN single point with band energies, 2 runs (8 atoms, 294 k-points, spin-polarised): 28 s (bands at 1 k-point) and 42 s (bands at 50 k-points) on 4 vCPUs (AMD EPYC).", "r²SCAN single point with band energies, 5 runs (8 atoms, 294 k-points, spin-polarised): from 19 s (bands at 202 k-points) to 25 s (bands at 320 k-points) on 16 vCPUs (AMD EPYC), summing to 1.9 min.", "BoltzTraP2, band interpolation and Boltzmann transport (8 atoms, 8 bands, 591 irreducible k-points): 25 s on 4 vCPUs (Intel Xeon).", "Together these used 36 vCPU-minutes."]}}